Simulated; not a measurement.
{"formula": "Ca3GaAs3", "space_group": "P6_3/m", "property": "refractive index and optical absorption", "method": {"name": "r²SCAN+rVV10 by independent particles, moved to HSE06's gap, without excitons, local fields, phonons or spin–orbit coupling", "program": "dft", "known_error": "In our tests on 54 crystals with direct gaps over 1.2 eV, it missed the refractive index measured below the gap by 3% on average, while Abbe numbers were about a quarter too high, and absorption near the edge was often only half the measured."}, "notes": ["The onsets share the error of HSE06's gap. In our tests on 150 semiconductors to which it gave 1 to 4 eV, HSE06 missed the measured gap by 0.3 eV on average, and was up to about 1 eV too narrow in ionic ones.", "Coordinates of k are in the reciprocal axes of the conventional cell.", "The remaining notes are on the crystal's structure and ground state.", "The gap in r²SCAN+rVV10 is typically 20 to 30% too narrow, by our tests."], "caution": "The crystal's structure or ground state is in some doubt; see the notes after the results.", "structure": {"cell": {"a": 8.603, "c": 6.023}, "sites": [["Ca", "6h", 0.3572, 0.0594, 0.25], ["Ga", "2c", "1/3", "2/3", 0.25], ["As", "6h", 0.068, 0.6904, 0.25]], "relaxed_in": "r²SCAN+rVV10", "starting_structure": "a calculated one from the Alexandria database"}, "values": {"refractive_index_at_long_wavelengths": 2.82, "electronic_permittivity": 7.96, "refractive_index_at_589_nm": 3.6, "refractive_index_at_589_nm_by_polarisation": {"across c": 3.85, "along c": 3.02}, "birefringence_at_long_wavelengths": 0.392, "birefringence_at_589_nm": 0.835, "abbe_number": null, "onset_of_direct_absorption_at_1_per_μm_eV": 2.22, "onset_above_band_gap_eV": 0.46, "onset_of_direct_absorption_at_10_per_μm_eV": 2.25, "direct_absorption_at_589_nm_per_μm": 0, "efficiency_of_an_ideal_solar_cell_0.5_μm_thick_by_direct_absorption_percent": 13.6}, "ground_state": {"method": "r²SCAN+rVV10", "program": "dft", "energy_above_hull_meV_per_atom": 87, "magnetic_order": "none"}, "notes_on_the_results": {"notes": ["Every transition is moved up by 0.39 eV, which makes the least direct gap 2.22 eV, as in HSE06. The band gap in HSE06 is 1.76 eV, and without phonons nothing is absorbed between the two.", "The transition across r²SCAN+rVV10's least direct gap, at a point near k = (0.5, 0, 0.38), is weak: its Kane energy 2|p|²/m is 0.04 eV, as a mean over polarisations (0.06 across c and 0.00 along c). The first transition at that point whose mean Kane energy is 1 eV or more lies 1.32 eV higher. But absorption is strong just above that gap, so the transition across the least direct gap doesn't describe the edge.", "The polarisations' onsets lie close together: their spread, from where one reaches 1 per μm to where all do, is 0.01 eV.", "Up to 9 eV, the mean ε₂, smoothed by 0.1 eV, has peaks of 11 at 4.3 eV and 6.9 at 7.0 eV.", "The mean index rises by 0.0961 from 656 to 486 nm, for an Abbe number of 27.2, which doesn't count, since the crystal absorbs at or near those wavelengths.", "Sunlight (AM1.5G) offers 20.8 mA/cm² above the band gap of 1.76 eV, of which a film 500 nm thick on a mirror, with no reflection at its front, absorbs 10.3 by direct transitions. With only the radiative loss of a perfect absorber with that gap, a film's efficiency would be 13.6%. With so indirect a gap a real film also absorbs with a phonon's help, as silicon does, and could be far more efficient.", "The remaining notes are on the crystal's structure and ground state.", "The crystal lies 87 meV per atom above another structure of this formula, one from the Materials Project in space group Pnma."]}, "run_times": {"this_property": ["HSE06 single point with band energies (14 atoms, 80 k-points, bands at 8 k-points): 98 s on 16 vCPUs (Intel Xeon).", "r²SCAN+rVV10 single point with independent-particle optics (14 atoms, 80 k-points, 187 bands, k·p interpolation between the k-points): 78 s on 4 vCPUs (Intel Xeon).", "r²SCAN+rVV10 single point with independent-particle optics (14 atoms, 80 k-points, 1 k-point for the optics, 56 empty bands): 34 s on 4 vCPUs (Intel Xeon).", "Together these used 34 vCPU-minutes."]}}